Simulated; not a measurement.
{"formula": "SrNi2RuGa4", "space_group": "R-3m", "property": "optical response and colour of a metal", "method": {"name": "r²SCAN", "program": "dft", "known_error": "In our tests on 21 metals, its reflectance near 633 nm missed the measured one by 4 percentage points in the median, but by 19 to 28 in copper, TiN and AuAl₂, and in an earlier test by 38 in VN."}, "notes": ["The spectrum is that of independent particles, without local fields or spin–orbit coupling. The free electrons' damping isn't calculated, but taken as 0.1 eV. The transitions between bands are smeared by 0.1 eV, and their lifetimes, which would smooth peaks and dips, are left out.", "A reflectance is a flat surface's at normal incidence, and the colour is that of its mirror reflection in daylight. They and ε are means over polarisations. The film is free-standing and has that mean ε, and the sunlight is AM1.5G. The sphere is far smaller than the wavelength, and a value for a range is a mean over photon energy.", "The lowest plasmon is taken as the first energy at which ε₁ rises through zero with an ε₂ under 2, or under 5 if that zero is sharp. The strongest peak of energy loss can lie far higher. Over 8 eV ε₁ often grazes zero, so the plasmon can be many eV wide, and another zero could have counted. Its energy hasn't been tested against measurement."], "values": {"unscreened_plasma_energy_of_free_electrons_eV": 3.88, "least_unscreened_plasma_energy_over_polarisations_eV": 1.64, "polarisation_of_plasmon_and_onset": "across c", "lowest_plasmon_eV": 14.0, "interband_onset_eV": null, "reflectance_percent": {"450 nm": 42, "550 nm": 50, "633 nm": 58, "650 nm": 59}, "permittivity_at_633_nm": {"ε1": -4.8, "ε2": 17}, "interband_ε2": {"0.5 eV": 26, "0.75 eV": 30, "1 eV": 14, "1.25 eV": 21, "1.5 eV": 25, "2 eV": 16, "3 eV": 7.6, "5 eV": 8.8}, "plasmonic_quality_−ε1/ε2_at_633_nm": 0.27, "colour_CIELAB": {"L*": 77, "a*": 1, "b*": 9, "C*": 9}, "sunlight_absorbed_by_an_opaque_piece_percent": 47, "daylight_through_a_10_nm_film_percent": 32, "width_of_hyperbolic_range_eV": 0.0, "absorption_of_a_small_sphere_in_water_um2_per_um3": {"400 to 700 nm": 21, "700 to 1350 nm": 5.3}, "mean_interband_ε2_from_800_to_2500_nm": 23}, "structure": {"cell": {"a": 4.081, "c": 28.325}, "sites": [["Sr", "3a", 0, 0, 0], ["Ni", "6c", 0, 0, 0.2258], ["Ru", "3b", 0, 0, 0.5], ["Ga", "6c", 0, 0, 0.1325], ["Ga", "6c", 0, 0, 0.4101]], "relaxed_in": "r²SCAN", "starting_structure": "a calculated one from the Alexandria database"}, "ground_state": {"method": "r²SCAN", "program": "dft", "energy_above_hull_meV_per_atom": 67, "magnetic_order": "none"}, "notes_on_the_results": {"notes": ["The free electrons' plasma energy is 3.88 eV (4.6 across c and 1.6 along c). The plasmon is given for light polarised across c, where the crystal conducts best. That polarisation's ε₁ first rises through zero at 1.04 eV, but with an ε₂ of 19 that is too damped to count as a plasmon. The lowest zero that is sharp, or has little loss, is the plasmon at 14.00 eV.", "Up to 8 eV, the mean ε₂ of the transitions between bands has local peaks of 35 at 0.6 eV and 25 at 1.5 eV. For light polarised across c, the ε₂ of the transitions between bands is already over 1 at 0.3 eV, the lowest energy that is looked at, so no onset is given. A clear window, in which it stays under 1 just above the plasmon, is looked for only where the plasmon lies under 5 eV.", "At 633 nm, by axis, ε is −7.8 + 18i across c and 1.1 + 17i along c. Depending on the polarisation, it reflects 62% across c and 50% along c, a contrast of 12 points.", "The absorption of a small sphere of it in water has no strong, clear peak between 0.5 and 5 eV, but rises to 46 μm² per μm³ by 5 eV. The sphere's plasmon needs ε₁ near −3.5 and a small ε₂.", "From 1.50 eV to 3.18 eV, ε₁ is negative for one polarisation and positive for another, and that is the widest of several such stretches. But to count as hyperbolic it has to be larger in size than ε₂ in both, and no such range is 0.05 eV wide. Within that stretch it comes nearest at 2.62 eV, where ε is −4.3 + 10i across c and 3.1 + 7.1i along c."]}, "run_times": {"this_property": ["r²SCAN single point with independent-particle optics (8 atoms, 512 k-points, 120 bands, k·p interpolation between the k-points): 90 s on 4 vCPUs (AMD EPYC)."]}}